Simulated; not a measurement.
{"formula": "Sn2GeBr6", "space_group": "P-3m1", "property": "Mössbauer parameters", "of": {"nucleus": "119Sn"}, "method": {"name": "r²SCAN+rVV10", "program": "dft", "known_error": "In our tests its isomer shifts missed 27 measured ones by 0.12 mm/s on average, and its splittings were typically a quarter off, and too large for tin(II)."}, "notes": ["The parameters are for atoms at rest. Velocities are for the γ ray of 23.87 keV. The splitting has the sign of eQVzz, for the excited level's tabulated quadrupole moment Q of −132 mb (Stone, IAEA, INDC(NDS)-0833, 2021).", "The isomer shift is against CaSnO₃ or SnO₂, from the density at the nucleus by a straight line that is fitted to the measured shifts of 27 sites. How well it ranks similar crystals hasn't been tested.", "Spin–orbit coupling is left out, which can move the gradients at and beside Sn. In our tests it moved some heavy elements' by next to nothing, and Bi's in Bi₂Se₃ by over half.", "The remaining notes are on the crystal's structure and ground state.", "The gap of a halide in r²SCAN+rVV10 is typically 25 to 35% too narrow, by our tests."], "structure": {"cell": {"a": 4.184, "c": 19.142}, "sites": [["Sn", "2d", "1/3", "2/3", 0.3293], ["Ge", "1a", 0, 0, 0], ["Br", "2c", 0, 0, 0.2383], ["Br", "2d", "1/3", "2/3", 0.079], ["Br", "2d", "1/3", "2/3", 0.5797]], "relaxed_in": "r²SCAN+rVV10", "starting_structure": "a calculated one from the Open Quantum Materials Database"}, "values": {"sites": {"Sn": {"isomer_shift_mm_per_s": 4.27, "quadrupole_splitting_mm_per_s": -0.07, "Vzz_1e21_V_per_m2": 0.85, "asymmetry": 0, "Vzz_axis": "along c"}}}, "ground_state": {"method": "r²SCAN+rVV10", "program": "dft", "energy_above_hull_meV_per_atom": 51, "magnetic_order": "none"}, "notes_on_the_results": {"notes": ["By Löwdin's projections, Sn's valence shell holds 1.98 s and 1.46 p electrons, of which the p orbital along the axis of Vzz holds 0.48 electrons, and the two across it 0.49 each on average. These counts move charge from anions to cations, so they compare only between sites with like neighbours, and to about 0.03 electron. In our tests an imbalance of under 0.2 electron followed the gradient poorly. In a few test crystals an s electron was worth about +3.6 mm/s of shift, and a p electron −0.4."]}, "run_times": {"this_property": ["r²SCAN+rVV10 single point with electric field gradients (9 atoms, 162 k-points): 21 s on 4 vCPUs (Intel Xeon).", "r²SCAN+rVV10 single point (9 atoms, 162 k-points): 25 s on 4 vCPUs (Intel Xeon).", "Together these used 3.1 vCPU-minutes."]}}